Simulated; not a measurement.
{"property": "core-level binding energies and their shifts (XPS)", "surface": "Ru(0001), with a quarter layer of O in hcp hollows (2×2)", "species": "GaEt3 (triethylgallium), after a reaction on the surface. It is split into C4H10Ga (bonded to the surface's Ru) and C2H5 (bonded to the surface's Ru). Within the adsorbate 1 Ga–C bond opened.", "structure_from": "r²SCAN+rVV10 in our DFT code relaxed it, after a search with a learned potential. That search was for the whole adsorbate and met this product on the way, so other products may lie lower, and the barrier to it wasn't calculated. In that functional it lies at -2.53 eV from the clean slab and the free adsorbate.", "series": ["Core levels of the products of the adsorption of compounds of Ga on Ru(0001), with a quarter layer of O in hcp hollows (2×2), changing the ligands", "Core levels of the products of the adsorption of GaEt3 on metals with adsorbed O, changing the metal, with its usual cover of O", "Core levels of the products of the adsorption of GaEt3 on the metals, nitrides and oxides that meet in selective deposition, changing the surface", "Core levels of the products of the adsorption of GaEt3 on Ru(0001), changing how the surface is ended"], "slab": "The slab was cut from the bulk crystal, with 4 atomic layers. The lowest 2 are held at the bulk's places. Here its cell has 64 Ru, 4 O, Ga, 6 C and 15 H in all, on 1.01 nm², which makes 0.99 of the added species per nm².", "definition": "A binding energy is the energy that takes one electron out of that atom's core shell, with the other electrons relaxed and the nuclei held, as in the main line of an X-ray photoelectron spectrum (XPS). It counts from the Fermi level. For a shift from a gas, the clean face's work function is added. A shift is this line less the other, so that a positive one is a higher binding energy. Its initial-state part is the change in the depth of the shell's Kohn–Sham level without a hole, and its final-state part is the rest, which is negative where the hole is better screened. Satellites, multiplets and vibrations are left out.", "method": "Plane-wave PAW DFT in VASP 6.6.1, in r²SCAN, RPBE and PBEsol, all on that one structure, with a cutoff of 450 eV, real-space projectors, Gaussian smearing of 0.15 eV, a shifted 3×3 mesh, and the Coulomb kernel cut off across the vacuum. The PAW files are Ru, O, Ga_d, C and H. Each energy is the difference of two self-consistent total energies, with and without the hole (ΔSCF). The hole is spherical and has no spin, and the rest of the core is frozen. The runs have no spin. The electron goes to the Fermi level. Our own classical correction, for a charge and its mirror image with the calculated dipole, takes out the repulsion of the hole's periodic images. Charges are Bader's, from critic2, and count the hole's own. They're only a rough guide to a shift, since a hole makes its atom's basin swell, and the border between two atoms of one element moves easily. So a species' gain of Bader electrons overstates what the hole draws from the slab, most of all where its atom is bonded to the surface. A bond here is a distance within about 0.4 Å of the sum of two covalent radii.", "scale": "The calculation gives only differences, so each functional is made to match one measured line of each element, which no shift depends on: Ga 2p3/2 at 1116.4 eV from the Fermi level in gallium (as given by the X-Ray Data Booklet); C 1s at 290.84 eV in CH4 gas (as given by Wang and Chong, 2025); Ru 3d5/2 at 280 eV from the Fermi level in ruthenium (as given by the X-Ray Data Booklet).", "known_errors": "Our lab check was on faces of metals, clean and with atoms or small molecules. r²SCAN missed 19 measured shifts of the substrate's own top atoms by 0.07 eV on average, or 20% of their mean size (RPBE by 0.06 eV and PBEsol by 0.06 eV), and by 0.1 at most, and had the right sign in 15 of the 15 of 0.2 eV or more. It missed 34 binding energies by 0.20 eV on average, or 0.05% (RPBE by 0.26 eV and PBEsol by 0.27 eV), and by 0.7 at most. In a change of those from one species or surface to another it missed by 0.29 eV, or 23% of the changes' mean size. That met our own marks. It had no case like this one, with such a species on this sort of substrate, so these values' errors may be larger. The scale of Ga is set in a metallic crystal, and carries over to other materials less well. On such scales r²SCAN's binding energies of gases were off from measurements by -0.1 to +0.1 eV for Sn, -1.2 to -0.3 eV for Ti, -1.1 to -0.3 eV for Cr, +0.3 to +0.4 eV for Fe and +0.2 to +0.9 eV for Co (at most 0.3%), and no other element was tested. A distance between such a line and another element's has that error too, and shifts between like compounds should be surer. On the molecules by which we chose the PAW files, r²SCAN's shifts differed on average from those of all-electron PySCF, whose whole core relaxes, by 0.04 eV for Ga (2%; 4 molecules; 0.29 eV in the final-state part alone), 0.05 eV for C (1%; 10 molecules; 0.03 eV in the final-state part alone) and 0.34 eV for Ru (5%; 3 molecules; 0.07 eV in the final-state part alone). In tests on Al, Cu or Ru, a line moved by 0.02 eV on average and 0.07 at most with the holes twice as far apart, at the same coverage (6 holes, in PBEsol); by 0.01 eV on average and 0.02 at most with a finer k-mesh (6 holes, in PBEsol); by 0.04 eV on average and 0.14 at most with a cutoff of 600 eV and exact projectors (6 holes, in r²SCAN). At the top of a tall species the holes' distance moved one by 0.11 eV. No thicker slab of a metal was tested. No shift of a surface species from a free molecule was checked against measurements, and such a one also has the error of the face's vacuum level. The lines are for this coverage, and include the field of the species in the other cells. In three PBEsol tests outside metals, a quarter of the coverage moved a line by 0.14 to 0.37 eV, or 14 to 27% of the species' change to the vacuum level. A line also depends on its structure: bonds 0.02 Å shorter moved one molecule's Hf 4f by 0.22 eV.", "substrate": {"about": "Its own lines are of a hole in a supercell of 96 atoms of the bulk crystal, at the slab's calculated lattice. The scales' crystals have lattices of their own, so even a pure metal's line can differ a little from the one that sets its scale.", "binding_energy_eV": {"Ru 3d5/2": {"r²SCAN": 279.99, "RPBE": 280.0, "PBEsol": 279.99}}, "clean_face's_work_function_eV": {"r²SCAN": 5.21, "RPBE": 5.02, "PBEsol": 5.3}, "work_function_with_the_species_in_r²SCAN_eV": 4.4}, "lines": [{"line": "Ga 2p3/2", "atom": "Ga1", "which_is": "Ga in C4H10Ga, bonded to 2 C, and to 3 Ru of the surface", "atoms_like_it_with_itself": 1, "bond_lengths_ang": {"C": [2.0, 2.01], "surface Ru": [2.62, 2.72, 2.74]}, "height_over_the_clean_face's_outermost_heavy_atom_ang": 1.1, "binding_energy_eV": {"r²SCAN": 1115.92, "RPBE": 1115.93, "PBEsol": 1115.89}, "shifts": [{"from": "free GaEt3's Ga bonded to 3 C", "eV": {"r²SCAN": -1.63, "RPBE": -1.66, "PBEsol": -1.47}, "initial-state_part_in_r²SCAN_eV": 1.36, "final-state_part_in_r²SCAN_eV": -2.99}], "in_r²SCAN": {"bader_charge_without_and_with_the_hole_e": [0.9, 0.88], "species'_gain_of_bader_electrons_with_the_hole": 0.95, "correction_for_the_hole's_images_already_included_eV": -0.01}}, {"line": "C 1s", "atom": "C2", "which_is": "C in C2H5, bonded to 2 H and C, and to Ru of the surface", "atoms_like_it_with_itself": 1, "bond_lengths_ang": {"H": [1.1, 1.1], "C": [1.52], "surface Ru": [2.16]}, "height_over_the_clean_face's_outermost_heavy_atom_ang": 1.0, "binding_energy_eV": {"r²SCAN": 282.71, "RPBE": 282.82, "PBEsol": 282.89}, "shifts": [{"from": "free GaEt3's C bonded to 2 H, C and Ga", "eV": {"r²SCAN": -1.56, "RPBE": -1.61, "PBEsol": -1.41}, "initial-state_part_in_r²SCAN_eV": 1.24, "final-state_part_in_r²SCAN_eV": -2.8}], "in_r²SCAN": {"bader_charge_without_and_with_the_hole_e": [-0.19, -1.09], "species'_gain_of_bader_electrons_with_the_hole": 0.74, "correction_for_the_hole's_images_already_included_eV": -0.01}}, {"line": "C 1s", "atom": "C3", "which_is": "C in C4H10Ga, bonded to 2 H, C and Ga", "atoms_like_it_with_itself": 2, "bond_lengths_ang": {"H": [1.09, 1.09], "C": [1.52], "Ga": [2.01]}, "height_over_the_clean_face's_outermost_heavy_atom_ang": 2.2, "binding_energy_eV": {"r²SCAN": 283.26, "RPBE": 283.34, "PBEsol": 283.39}, "shifts": [{"from": "free GaEt3's C bonded to 2 H, C and Ga", "eV": {"r²SCAN": -1.01, "RPBE": -1.09, "PBEsol": -0.91}, "initial-state_part_in_r²SCAN_eV": 1.21, "final-state_part_in_r²SCAN_eV": -2.22}], "in_r²SCAN": {"bader_charge_without_and_with_the_hole_e": [-0.31, -1.16], "species'_gain_of_bader_electrons_with_the_hole": 0.63, "correction_for_the_hole's_images_already_included_eV": -0.07}}, {"line": "C 1s", "atom": "C4", "which_is": "C in C4H10Ga, bonded to 3 H and C", "atoms_like_it_with_itself": 2, "bond_lengths_ang": {"H": [1.09, 1.1, 1.12], "C": [1.52]}, "height_over_the_clean_face's_outermost_heavy_atom_ang": 1.7, "binding_energy_eV": {"r²SCAN": 284.1, "RPBE": 284.11, "PBEsol": 284.07}, "shifts": [{"from": "free GaEt3's C bonded to 3 H and C", "eV": {"r²SCAN": -1.01, "RPBE": -1.14, "PBEsol": -0.97}, "initial-state_part_in_r²SCAN_eV": 1.63, "final-state_part_in_r²SCAN_eV": -2.64}], "in_r²SCAN": {"bader_charge_without_and_with_the_hole_e": [-0.03, -1.12], "species'_gain_of_bader_electrons_with_the_hole": 0.53, "correction_for_the_hole's_images_already_included_eV": -0.04}}, {"line": "C 1s", "atom": "C5", "which_is": "C in C2H5, bonded to 3 H and C", "atoms_like_it_with_itself": 1, "bond_lengths_ang": {"H": [1.09, 1.09, 1.1], "C": [1.52]}, "height_over_the_clean_face's_outermost_heavy_atom_ang": 1.8, "binding_energy_eV": {"r²SCAN": 283.73, "RPBE": 283.8, "PBEsol": 283.75}, "shifts": [{"from": "free GaEt3's C bonded to 3 H and C", "eV": {"r²SCAN": -1.38, "RPBE": -1.45, "PBEsol": -1.29}, "initial-state_part_in_r²SCAN_eV": 0.81, "final-state_part_in_r²SCAN_eV": -2.19}], "in_r²SCAN": {"bader_charge_without_and_with_the_hole_e": [-0.01, -1.13], "species'_gain_of_bader_electrons_with_the_hole": 0.55, "correction_for_the_hole's_images_already_included_eV": -0.06}}, {"line": "Ru 3d5/2", "atom": "Ru6", "which_is": "surface Ru bonded to O and 9 Ru, and to Ga of the species", "atoms_like_it_with_itself": 3, "bond_lengths_ang": {"O": [2.02], "Ru": "2.55 to 2.86", "species Ga": [2.72]}, "height_over_the_clean_face's_outermost_heavy_atom_ang": -1.1, "binding_energy_eV": {"r²SCAN": 280.05, "RPBE": 280.04, "PBEsol": 280.05}, "shifts": [{"from": "the substrate's own line", "eV": {"r²SCAN": 0.06, "RPBE": 0.04, "PBEsol": 0.05}, "initial-state_part_in_r²SCAN_eV": 0.12, "final-state_part_in_r²SCAN_eV": -0.06}], "in_r²SCAN": {"bader_charge_without_and_with_the_hole_e": [0.18, -0.12], "range_of_the_like_atoms'_initial-state_shifts_from_this_one_eV": [-0.19, 0.0], "correction_for_the_hole's_images_already_included_eV": 0.0}}, {"line": "Ru 3d5/2", "atom": "Ru7", "which_is": "surface Ru bonded to H and 9 Ru", "atoms_like_it_with_itself": 2, "bond_lengths_ang": {"H": [2.02], "Ru": "2.57 to 2.71"}, "height_over_the_clean_face's_outermost_heavy_atom_ang": -1.2, "binding_energy_eV": {"r²SCAN": 279.57, "RPBE": 279.59, "PBEsol": 279.63}, "shifts": [{"from": "the substrate's own line", "eV": {"r²SCAN": -0.42, "RPBE": -0.4, "PBEsol": -0.37}, "initial-state_part_in_r²SCAN_eV": -0.38, "final-state_part_in_r²SCAN_eV": -0.04}], "in_r²SCAN": {"bader_charge_without_and_with_the_hole_e": [0.03, -0.25], "correction_for_the_hole's_images_already_included_eV": 0.0}}, {"line": "Ru 3d5/2", "atom": "Ru8", "which_is": "surface Ru bonded to 9 Ru, and to C of the species", "atoms_like_it_with_itself": 1, "bond_lengths_ang": {"Ru": "2.59 to 2.71", "species C": [2.16]}, "height_over_the_clean_face's_outermost_heavy_atom_ang": -1.1, "binding_energy_eV": {"r²SCAN": 279.57, "RPBE": 279.6, "PBEsol": 279.61}, "shifts": [{"from": "the substrate's own line", "eV": {"r²SCAN": -0.43, "RPBE": -0.4, "PBEsol": -0.39}, "initial-state_part_in_r²SCAN_eV": -0.37, "final-state_part_in_r²SCAN_eV": -0.06}], "in_r²SCAN": {"bader_charge_without_and_with_the_hole_e": [0.13, -0.2], "correction_for_the_hole's_images_already_included_eV": 0.0}}], "agreement_of_the_functionals": {"shifts_whose_sign_they_agree_on": 7, "shifts_whose_sign_they_disagree_on": 0, "other_shifts_within_0.1_eV_of_zero_in_one_or_more": 1, "their_mean_span": "0.13 eV, or 14% of the shifts' mean size"}, "clean_face's_top_atoms'_binding_energies_in_r²SCAN_eV": ["Ru bonded to O and 9 Ru, 1.1 Å deep: 280.10", "Ru bonded to 9 Ru, 1.2 Å deep: 279.49", "Ru bonded to 12 Ru, 3.2 Å deep: 280.20"], "structure": {"about": "In Å, with z along the outward normal. The atoms with lines are numbered, and the rest of the species and the slab's nearest atoms follow.", "cell_ang": [[10.788, 0.0, 0.0], [-5.394, 9.343, 0.0], [0.0, 0.0, 21.0]], "atoms": ["Ga1 0.00 0.00 0.00", "C2 2.97 -2.00 -0.10", "C3 -1.01 -1.34 1.10", "C4 -2.41 -1.61 0.59", "C5 3.82 -1.06 0.74", "Ru6 1.45 0.62 -2.21", "Ru7 -2.53 -1.67 -2.30", "Ru8 2.87 -1.68 -2.23", "H 3.71 -1.30 1.81", "H 4.88 -1.14 0.50", "H 3.54 -0.01 0.61", "H 1.92 -1.98 0.23", "H 3.30 -3.03 0.08", "C 0.19 2.89 0.58", "C 0.63 1.54 1.11", "H -0.89 2.95 0.40", "H 0.47 3.73 1.22", "H 0.75 3.13 -0.37", "H 1.72 1.50 1.21", "H 0.19 1.37 2.10", "H -2.99 -0.71 0.43", "H -2.37 -2.21 -0.36", "H -2.99 -2.28 1.24", "H -0.43 -2.27 1.16", "H -1.05 -0.90 2.10", "Ru 0.17 3.00 -2.30", "O 2.89 1.48 -1.10", "Ru 0.17 -1.59 -2.22", "O 0.16 -3.27 -1.10", "Ru -1.16 -0.88 -4.32", "Ru -2.53 -3.25 -4.33", "Ru -3.90 -0.87 -4.32", "Ru 1.49 -0.87 -4.32", "Ru 0.17 1.42 -4.32", "Ru 2.86 -3.23 -4.31", "O -5.20 -3.24 -1.11", "Ru 4.22 -0.88 -4.32", "Ru -1.16 0.65 -2.25", "O -2.57 1.47 -1.05", "Ru 4.13 -4.06 -2.24", "Ru 5.56 -1.58 -2.24", "Ru 1.59 -4.06 -2.24", "Ru -3.79 -4.05 -2.25", "Ru 4.29 0.63 -2.24", "Ru -3.96 0.63 -2.24", "Ru -1.26 -4.06 -2.25", "Ru 2.87 1.44 -4.38", "Ru 2.87 3.10 -2.25", "Ru 2.85 -6.26 -2.24"]}, "run_times": ["the ground state of a slab in VASP, in PBEsol and then RPBE and then r²SCAN (90 atoms): 1,718 s on 16 vCPUs (Intel Xeon).", "a core hole of a slab in VASP, in PBEsol and then RPBE and then r²SCAN, 8 runs (90 atoms): 1,277 to 2,396 s each on 16 vCPUs (AMD EPYC, Intel Xeon)."]}